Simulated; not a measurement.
{"formula": "V6WAl2", "space_group": "P-31m", "property": "Bader charges", "method": {"name": "r²SCAN, with Bader's analysis of the density", "program": "our DFT code", "known_error": "In our tests on over 100 crystals, our DFT code's and VASP's mean charges of an element differed by 0.01 e in the median, and by about 0.3 e at most, in perchlorates, where our DFT code's match a calculation with all the electrons."}, "notes": ["A Bader charge is not an oxidation state: in a salt it's usually smaller, and in an alloy it also counts how the atoms share the space.", "Our own script averages the atoms' charges, and gives any maximum of the density on a bond between two like atoms of a non-metal or metalloid to those atoms.", "Electrons between the atoms, as in an electride, count as an atom's unless the density has a maximum there.", "The values leave out spin–orbit coupling."], "caution": "The crystal's structure or ground state is in some doubt; see the notes after the results.", "structure": {"cell": {"a": 7.503, "c": 2.599}, "sites": [["V", "6k", 0.3308, 0, 0.344], ["W", "1a", 0, 0, 0], ["Al", "2c", "1/3", "2/3", 0]], "relaxed_in": "r²SCAN", "starting_structure": "a calculated one from the Alexandria database"}, "values": {"mean_charges_e": {"V": 0.25, "W": -0.94, "Al": -0.28}, "mean_basin_volumes_Å3": {"V": 12.9, "W": 19.0, "Al": 15.1}}, "ground_state": {"method": "r²SCAN", "program": "our DFT code", "energy_above_hull_meV_per_atom": 120, "magnetic_order": "antiferromagnetic", "kind_of_order_is_decided_in_this_method": false}, "notes_on_the_results": {"notes": ["The remaining notes are on the crystal's structure and ground state.", "The magnetic order is undecided, since the lowest states are too close to rank with confidence. DFT often gives a metal weak moments that the real one lacks, so this one's may not be real."]}, "run_times": {"this_property": ["Our DFT code, r²SCAN single point with Bader charges (18 atoms, 490 k-points, spin-polarised): 48 s on 16 vCPUs (AMD EPYC)."]}}